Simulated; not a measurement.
{"material": "amorphous P₀.₆Ti₀.₄O₂.₃ on GaN", "family": "amorphous insulators on GaN and silicon carbide", "design": {"channel": "GaN", "host": "P", "guest": "Ti", "share": 0.4, "nitrogen": 0}, "what": "one periodic stack of amorphous P₀.₆Ti₀.₄O₂.₃ and GaN(0001), with two interfaces", "formula": "Ga120Ti13H18N120O85P20", "method": "Quenched from the melt with the learned potential PET-MAD, and partly relaxed in r²SCAN with the channel's inner planes held. The barriers use this stack's line-up, HSE06 edges for the channel, and dielectric-dependent PBE0 edges for the vibrating glass. The channel is two mirrored halves, whose backs are capped with hydrogen and face each other across a gap.", "check_against_measurements": {"summary": "Barriers for holes were compared with 18 photoemission values from three groups, mostly of simple oxides on GaN. A change of insulator within one group's values was 0.63 eV off, against 1.03 eV for predicting no change, but among the metal oxides alone it was hardly better than predicting no change. Barriers for electrons failed the same check (1.6 eV off, no better than no change), and oxynitrides, the interface's own dipole and the other properties are unchecked.", "properties": {"barrier for holes": {"bar": "missed, with an error in a change of 0.63 eV, where 0.5 was allowed and predicting no change gives 1.03", "least_change_taken_as_resolved": "0.65 eV"}}, "failed": {"barrier for electrons": "an error in a change of 1.63 eV, against a bar of 0.50 and 1.60 for predicting no change"}}, "known_limit": "Against 12 measured cases on GaN and SiC, ten of this method's conduction edges were within about 0.8 eV, as often high as low. MgO's was about 3 eV too low, and that of an oxide of Al and Ti 1.5 eV too high. So a change in the barrier for electrons between insulators was no better than predicting none.", "caveats": ["By our own rule, a cell is partly crystallised if its cations' strongest Bragg peak is over half a perfect crystal's. Glassy ones have 0.15 to 0.4 of it, and some lie between.", "The hybrid's gaps of these glasses can miss those of real films by about 2 eV either way. Silica's is 9.9 eV against a measured 8.9 (Afanas'ev and Stesmans, 2000), and MgO's barriers on GaN are 2.3 eV for holes and 0.1 for electrons, against a measured 1.2 and 2.8 (Supardan and colleagues, 2019)."], "quench_ps": 13.8, "partly_crystallised": false, "strongest_bragg_peak_of_the_cations": 0.217, "barriers_ev": {"electrons": 1.862, "holes": 1.289}, "r2scan_gap_at_one_k_point_ev": 1.376, "largest_force_left_ev_angstrom": 0.115, "structure_from_learned_potential": {"lattice_angstrom": [[9.567, 5.524, 0.0], [-9.567, 5.524, 0.0], [0.0, 0.0, 47.806]], "sites_fractional": [["Ga", 0.9977, 0.4989, 0.5875], ["Ga", 0.1712, 0.8312, 0.5879], ["Ga", 0.9968, 1.0, 0.5863], ["Ga", 0.1717, 0.3284, 0.5884], ["Ga", 0.3368, 0.667, 0.5848], ["Ga", 0.3293, 0.1626, 0.5847], ["Ga", 0.5022, 0.5036, 0.5915], ["Ga", 0.6627, 0.8414, 0.5878], ["Ga", 0.4982, 0.0016, 0.583], ["Ga", 0.6612, 0.3298, 0.5856], ["Ga", 0.8396, 0.6696, 0.5878], ["Ga", 0.8289, 0.1674, 0.5868], ["N", 0.1656, 0.6621, 0.5735], ["N", 0.3298, 0.9974, 0.5723], ["N", 0.1621, 0.1636, 0.5725], ["N", 0.3338, 0.4945, 0.574], ["N", 0.4992, 0.8354, 0.5712], ["N", 0.4951, 0.3357, 0.574], ["N", 0.67, 0.6723, 0.5768], ["N", 0.8323, 0.0026, 0.5729], ["N", 0.6662, 0.1698, 0.5712], ["N", 0.8306, 0.4989, 0.5738], ["N", 0.0054, 0.8359, 0.5742], ["N", 0.0032, 0.3328, 0.5761], ["Ga", 0.1666, 0.6662, 0.5327], ["Ga", 0.3323, 0.9992, 0.5319], ["Ga", 0.1654, 0.1665, 0.5323], ["Ga", 0.3338, 0.4982, 0.5332], ["Ga", 0.5006, 0.8335, 0.5315], ["Ga", 0.4992, 0.3346, 0.533], ["Ga", 0.6666, 0.6673, 0.5341], ["Ga", 0.8329, 0.0003, 0.5326], ["Ga", 0.6671, 0.1675, 0.5315], ["Ga", 0.833, 0.4999, 0.5328], ["Ga", 0.0013, 0.834, 0.5331], ["Ga", 0.0009, 0.3331, 0.5336], ["N", 0.0, 0.5, 0.5192], ["N", 0.1667, 0.8333, 0.5192], ["N", 0.0, 0.0, 0.5192], ["N", 0.1667, 0.3333, 0.5192], ["N", 0.3333, 0.6667, 0.5192], ["N", 0.3333, 0.1667, 0.5192], ["N", 0.5, 0.5, 0.5192], ["N", 0.6667, 0.8333, 0.5192], ["N", 0.5, 0.0, 0.5192], ["N", 0.6667, 0.3333, 0.5192], ["N", 0.8333, 0.6667, 0.5192], ["N", 0.8333, 0.1667, 0.5192], ["Ga", 0.0, 0.5, 0.4783], ["Ga", 0.1667, 0.8333, 0.4783], ["Ga", 0.0, 0.0, 0.4783], ["Ga", 0.1667, 0.3333, 0.4783], ["Ga", 0.3333, 0.6667, 0.4783], ["Ga", 0.3333, 0.1667, 0.4783], ["Ga", 0.5, 0.5, 0.4783], ["Ga", 0.6667, 0.8333, 0.4783], ["Ga", 0.5, 0.0, 0.4783], ["Ga", 0.6667, 0.3333, 0.4783], ["Ga", 0.8333, 0.6667, 0.4783], ["Ga", 0.8333, 0.1667, 0.4783], ["N", 0.1667, 0.6667, 0.4649], ["N", 0.3333, 1.0, 0.4649], ["N", 0.1667, 0.1667, 0.4649], ["N", 0.3333, 0.5, 0.4649], ["N", 0.5, 0.8333, 0.4649], ["N", 0.5, 0.3333, 0.4649], ["N", 0.6667, 0.6667, 0.4649], ["N", 0.8333, 1.0, 0.4649], ["N", 0.6667, 0.1667, 0.4649], ["N", 0.8333, 0.5, 0.4649], ["N", 0.0, 0.8333, 0.4649], ["N", 1.0, 0.3333, 0.4649], ["Ga", 0.1667, 0.6667, 0.4239], ["Ga", 0.3333, 1.0, 0.4239], ["Ga", 0.1667, 0.1667, 0.4239], ["Ga", 0.3333, 0.5, 0.4239], ["Ga", 0.5, 0.8333, 0.4239], ["Ga", 0.5, 0.3333, 0.4239], ["Ga", 0.6667, 0.6667, 0.4239], ["Ga", 0.8333, 1.0, 0.4239], ["Ga", 0.6667, 0.1667, 0.4239], ["Ga", 0.8333, 0.5, 0.4239], ["Ga", 0.0, 0.8333, 0.4239], ["Ga", 1.0, 0.3333, 0.4239], ["N", 0.0, 0.5, 0.4105], ["N", 0.1667, 0.8333, 0.4105], ["N", 0.0, 0.0, 0.4105], ["N", 0.1667, 0.3333, 0.4105], ["N", 0.3333, 0.6667, 0.4105], ["N", 0.3333, 0.1667, 0.4105], ["N", 0.5, 0.5, 0.4105], ["N", 0.6667, 0.8333, 0.4105], ["N", 0.5, 0.0, 0.4105], ["N", 0.6667, 0.3333, 0.4105], ["N", 0.8333, 0.6667, 0.4105], ["N", 0.8333, 0.1667, 0.4105], ["Ga", 0.0, 0.5, 0.3696], ["Ga", 0.1667, 0.8333, 0.3696], ["Ga", 0.0, 0.0, 0.3696], ["Ga", 0.1667, 0.3333, 0.3696], ["Ga", 0.3333, 0.6667, 0.3696], ["Ga", 0.3333, 0.1667, 0.3696], ["Ga", 0.5, 0.5, 0.3696], ["Ga", 0.6667, 0.8333, 0.3696], ["Ga", 0.5, 0.0, 0.3696], ["Ga", 0.6667, 0.3333, 0.3696], ["Ga", 0.8333, 0.6667, 0.3696], ["Ga", 0.8333, 0.1667, 0.3696], ["N", 0.1667, 0.6667, 0.3562], ["N", 0.3333, 1.0, 0.3562], ["N", 0.1667, 0.1667, 0.3562], ["N", 0.3333, 0.5, 0.3562], ["N", 0.5, 0.8333, 0.3562], ["N", 0.5, 0.3333, 0.3562], ["N", 0.6667, 0.6667, 0.3562], ["N", 0.8333, 1.0, 0.3562], ["N", 0.6667, 0.1667, 0.3562], ["N", 0.8333, 0.5, 0.3562], ["N", 0.0, 0.8333, 0.3562], ["N", 1.0, 0.3333, 0.3562], ["H", 0.3333, 1.0, 0.3349], ["H", 0.1667, 0.1667, 0.3349], ["H", 0.3333, 0.5, 0.3349], ["H", 0.5, 0.8333, 0.3349], ["H", 0.6667, 0.6667, 0.3349], ["H", 0.6667, 0.1667, 0.3349], ["H", 0.8333, 0.5, 0.3349], ["H", 0.0, 0.8333, 0.3349], ["H", 1.0, 0.3333, 0.3349], ["Ga", 0.9972, 0.5019, 0.0002], ["Ga", 0.1683, 0.8344, 0.0006], ["Ga", 0.0001, 0.0016, 0.002], ["Ga", 0.1655, 0.3399, 0.0018], ["Ga", 0.3325, 0.6702, 0.0041], ["Ga", 0.3389, 0.1697, 0.998], ["Ga", 0.4924, 0.5002, 0.0003], ["Ga", 0.6668, 0.8352, 0.0027], ["Ga", 0.4988, 0.0005, 0.0007], ["Ga", 0.6693, 0.3391, 0.9999], ["Ga", 0.8319, 0.6671, 0.0016], ["Ga", 0.8324, 0.1623, 0.9994], ["N", 0.1616, 0.6656, 0.0146], ["N", 0.3332, 0.0037, 0.0138], ["N", 0.1706, 0.1715, 0.0118], ["N", 0.3321, 0.5035, 0.0157], ["N", 0.503, 0.8376, 0.0152], ["N", 0.5014, 0.3372, 0.0128], ["N", 0.6626, 0.6646, 0.0132], ["N", 0.8344, 0.0015, 0.0156], ["N", 0.6672, 0.1689, 0.0117], ["N", 0.8326, 0.5015, 0.0151], ["N", 0.0014, 0.8344, 0.0132], ["N", 0.9939, 0.3323, 0.0129], ["Ga", 0.1651, 0.6662, 0.0549], ["Ga", 0.3334, 0.0009, 0.0542], ["Ga", 0.1682, 0.1676, 0.0538], ["Ga", 0.3338, 0.5005, 0.0555], ["Ga", 0.5009, 0.8345, 0.0553], ["Ga", 0.5003, 0.3337, 0.0538], ["Ga", 0.6658, 0.6658, 0.0544], ["Ga", 0.8336, 0.0007, 0.0553], ["Ga", 0.6671, 0.1671, 0.0536], ["Ga", 0.8333, 0.4998, 0.0549], ["Ga", 0.0005, 0.8332, 0.0544], ["Ga", 0.9986, 0.3332, 0.0541], ["N", 0.0, 0.5, 0.0677], ["N", 0.1667, 0.8333, 0.0677], ["N", 0.0, 0.0, 0.0677], ["N", 0.1667, 0.3333, 0.0677], ["N", 0.3333, 0.6667, 0.0677], ["N", 0.3333, 0.1667, 0.0677], ["N", 0.5, 0.5, 0.0677], ["N", 0.6667, 0.8333, 0.0677], ["N", 0.5, 0.0, 0.0677], ["N", 0.6667, 0.3333, 0.0677], ["N", 0.8333, 0.6667, 0.0677], ["N", 0.8333, 0.1667, 0.0677], ["Ga", 0.0, 0.5, 0.1087], ["Ga", 0.1667, 0.8333, 0.1087], ["Ga", 0.0, 0.0, 0.1087], ["Ga", 0.1667, 0.3333, 0.1087], ["Ga", 0.3333, 0.6667, 0.1087], ["Ga", 0.3333, 0.1667, 0.1087], ["Ga", 0.5, 0.5, 0.1087], ["Ga", 0.6667, 0.8333, 0.1087], ["Ga", 0.5, 0.0, 0.1087], ["Ga", 0.6667, 0.3333, 0.1087], ["Ga", 0.8333, 0.6667, 0.1087], ["Ga", 0.8333, 0.1667, 0.1087], ["N", 0.1667, 0.6667, 0.122], ["N", 0.3333, 1.0, 0.122], ["N", 0.1667, 0.1667, 0.122], ["N", 0.3333, 0.5, 0.122], ["N", 0.5, 0.8333, 0.122], ["N", 0.5, 0.3333, 0.122], ["N", 0.6667, 0.6667, 0.122], ["N", 0.8333, 1.0, 0.122], ["N", 0.6667, 0.1667, 0.122], ["N", 0.8333, 0.5, 0.122], ["N", 0.0, 0.8333, 0.122], ["N", 1.0, 0.3333, 0.122], ["Ga", 0.1667, 0.6667, 0.163], ["Ga", 0.3333, 1.0, 0.163], ["Ga", 0.1667, 0.1667, 0.163], ["Ga", 0.3333, 0.5, 0.163], ["Ga", 0.5, 0.8333, 0.163], ["Ga", 0.5, 0.3333, 0.163], ["Ga", 0.6667, 0.6667, 0.163], ["Ga", 0.8333, 1.0, 0.163], ["Ga", 0.6667, 0.1667, 0.163], ["Ga", 0.8333, 0.5, 0.163], ["Ga", 0.0, 0.8333, 0.163], ["Ga", 1.0, 0.3333, 0.163], ["N", 0.0, 0.5, 0.1764], ["N", 0.1667, 0.8333, 0.1764], ["N", 0.0, 0.0, 0.1764], ["N", 0.1667, 0.3333, 0.1764], ["N", 0.3333, 0.6667, 0.1764], ["N", 0.3333, 0.1667, 0.1764], ["N", 0.5, 0.5, 0.1764], ["N", 0.6667, 0.8333, 0.1764], ["N", 0.5, 0.0, 0.1764], ["N", 0.6667, 0.3333, 0.1764], ["N", 0.8333, 0.6667, 0.1764], ["N", 0.8333, 0.1667, 0.1764], ["Ga", 0.0, 0.5, 0.2173], ["Ga", 0.1667, 0.8333, 0.2173], ["Ga", 0.0, 0.0, 0.2173], ["Ga", 0.1667, 0.3333, 0.2173], ["Ga", 0.3333, 0.6667, 0.2173], ["Ga", 0.3333, 0.1667, 0.2173], ["Ga", 0.5, 0.5, 0.2173], ["Ga", 0.6667, 0.8333, 0.2173], ["Ga", 0.5, 0.0, 0.2173], ["Ga", 0.6667, 0.3333, 0.2173], ["Ga", 0.8333, 0.6667, 0.2173], ["Ga", 0.8333, 0.1667, 0.2173], ["N", 0.1667, 0.6667, 0.2307], ["N", 0.3333, 1.0, 0.2307], ["N", 0.1667, 0.1667, 0.2307], ["N", 0.3333, 0.5, 0.2307], ["N", 0.5, 0.8333, 0.2307], ["N", 0.5, 0.3333, 0.2307], ["N", 0.6667, 0.6667, 0.2307], ["N", 0.8333, 1.0, 0.2307], ["N", 0.6667, 0.1667, 0.2307], ["N", 0.8333, 0.5, 0.2307], ["N", 0.0, 0.8333, 0.2307], ["N", 1.0, 0.3333, 0.2307], ["H", 0.3333, 1.0, 0.252], ["H", 0.1667, 0.1667, 0.252], ["H", 0.3333, 0.5, 0.252], ["H", 0.5, 0.8333, 0.252], ["H", 0.6667, 0.6667, 0.252], ["H", 0.6667, 0.1667, 0.252], ["H", 0.8333, 0.5, 0.252], ["H", 0.0, 0.8333, 0.252], ["H", 1.0, 0.3333, 0.252], ["O", 0.1689, 0.1521, 0.8577], ["P", 0.2303, 0.7685, 0.6542], ["Ti", 0.5994, 0.3745, 0.6546], ["P", 0.2981, 0.4495, 0.9461], ["O", 0.2139, 0.585, 0.7694], ["O", 0.406, 0.1701, 0.8451], ["O", 0.2609, 0.3162, 0.9291], ["O", 0.3575, 0.1154, 0.7104], ["O", 0.4157, 0.3683, 0.7193], ["O", 0.3802, 0.1894, 0.9604], ["Ti", 0.4514, 0.6132, 0.6494], ["Ti", 0.24, 0.669, 0.8027], ["O", 0.5218, 0.2592, 0.7508], ["O", 0.4717, 0.9726, 0.9625], ["O", 0.0643, 0.6889, 0.6631], ["O", 0.9678, 0.9868, 0.9639], ["O", 0.0125, 0.8938, 0.7849], ["O", 0.2172, 0.3078, 0.6267], ["O", 0.6125, 0.7472, 0.6656], ["P", 0.707, 0.1758, 0.8252], ["O", 0.1317, 0.7637, 0.7992], ["O", 0.0739, 0.5433, 0.7251], ["O", 0.9912, 0.8244, 0.8357], ["O", 0.8365, 0.5286, 0.9193], ["O", 0.8333, 0.9553, 0.9214], ["P", 0.5662, 0.9459, 0.8613], ["O", 0.8868, 0.8939, 0.6714], ["O", 0.416, 0.8172, 0.8051], ["O", 0.2541, 0.4604, 0.7303], ["O", 0.6214, 0.8727, 0.8417], ["O", 0.5109, 0.0098, 0.621], ["P", 0.3232, 0.2132, 0.8643], ["O", 0.2903, 0.6761, 0.6606], ["O", 0.6659, 0.9983, 0.8864], ["O", 0.6749, 0.0805, 0.7992], ["O", 0.4119, 0.374, 0.8606], ["O", 0.6796, 0.4209, 0.8668], ["O", 0.7447, 0.6632, 0.6949], ["P", 0.4186, 0.1989, 0.7786], ["O", 0.8035, 0.5016, 0.6605], ["O", 0.3195, 0.5626, 0.926], ["O", 0.5285, 0.512, 0.6313], ["O", 0.7124, 0.8726, 0.7086], ["O", 0.3389, 0.8169, 0.9217], ["O", 0.293, 0.1881, 0.7576], ["O", 0.3662, 0.4961, 0.6827], ["P", 0.393, 0.2271, 0.7309], ["P", 0.1936, 0.5059, 0.8452], ["O", 0.9079, 0.689, 0.6244], ["O", 0.3402, 0.713, 0.9672], ["P", 0.9649, 0.0379, 0.6544], ["O", 0.6218, 0.5562, 0.8284], ["O", 0.9986, 0.0856, 0.8095], ["O", 0.3346, 0.1679, 0.8949], ["O", 0.4632, 0.3233, 0.798], ["O", 0.3395, 0.7196, 0.7271], ["O", 0.9638, 0.9914, 0.6242], ["P", 0.9339, 0.5913, 0.6434], ["O", 0.6822, 0.2964, 0.8204], ["Ti", 0.5978, 0.8887, 0.7985], ["O", 0.4225, 0.6715, 0.6176], ["Ti", 0.7473, 0.8795, 0.8878], ["Ti", 0.0023, 0.153, 0.8443], ["O", 0.8273, 0.6413, 0.9633], ["Ti", 0.7043, 0.5331, 0.8937], ["O", 0.307, 0.9052, 0.6714], ["O", 0.5258, 0.9805, 0.7159], ["O", 0.1104, 0.5747, 0.8344], ["O", 0.5103, 0.6261, 0.7253], ["O", 0.8349, 0.1165, 0.9613], ["O", 0.9174, 0.134, 0.6624], ["Ti", 0.4848, 0.0491, 0.6859], ["P", 0.8333, 0.9802, 0.9528], ["O", 0.981, 0.5043, 0.6261], ["Ti", 0.7782, 0.7141, 0.8318], ["P", 0.2555, 0.2074, 0.6423], ["Ti", 0.3835, 0.7037, 0.8979], ["O", 0.5577, 0.7396, 0.898], ["O", 0.5855, 0.847, 0.7626], ["P", 0.9175, 0.9652, 0.7879], ["O", 0.6189, 0.3143, 0.623], ["O", 0.4164, 0.851, 0.8699], ["P", 0.0074, 0.7783, 0.8062], ["O", 0.7614, 0.7134, 0.8744], ["O", 0.3039, 0.5518, 0.822], ["O", 0.5818, 0.0793, 0.8466], ["O", 0.7001, 0.8534, 0.9646], ["O", 0.8847, 0.0091, 0.7619], ["O", 0.8435, 0.2016, 0.8376], ["O", 0.6758, 0.9134, 0.6238], ["Ti", 0.4014, 0.273, 0.9273], ["O", 0.3853, 0.2824, 0.6599], ["O", 0.2719, 0.1105, 0.6215], ["Ti", 0.5422, 0.8262, 0.7262], ["P", 0.8351, 0.515, 0.9512], ["O", 0.1063, 0.3491, 0.8497], ["P", 0.3388, 0.8371, 0.953], ["Ti", 0.5516, 0.3627, 0.8347], ["O", 0.8911, 0.0051, 0.8651], ["P", 0.39, 0.4964, 0.7135], ["O", 0.6188, 0.0224, 0.6651], ["O", 0.8601, 0.6484, 0.8033], ["O", 0.4328, 0.4846, 0.9629], ["O", 0.2263, 0.8044, 0.6233], ["O", 0.7797, 0.8526, 0.805], ["O", 0.2073, 0.8422, 0.9625], ["P", 0.7395, 0.7872, 0.686], ["O", 0.7737, 0.1694, 0.6235], ["O", 0.5569, 0.435, 0.9165], ["O", 0.2593, 0.5673, 0.8738], ["O", 0.3928, 0.0654, 0.7895], ["P", 0.6489, 0.0305, 0.6337], ["O", 0.1311, 0.107, 0.6627], ["O", 0.1749, 0.4099, 0.9661], ["P", 0.2105, 0.5829, 0.7362], ["O", 0.5815, 0.2399, 0.6789], ["O", 0.968, 0.517, 0.962], ["O", 0.7055, 0.3774, 0.9616]]}, "structure_after_r2scan": {"lattice_angstrom": [[9.567, 5.524, 0.0], [-9.567, 5.524, 0.0], [0.0, 0.0, 47.806]], "sites_fractional": [["Ga", 0.9975, 0.5009, 0.5888], ["Ga", 0.1708, 0.8321, 0.5877], ["Ga", 0.9985, 0.0003, 0.5875], ["Ga", 0.1741, 0.33, 0.5883], ["Ga", 0.337, 0.6645, 0.5867], ["Ga", 0.3301, 0.1621, 0.5841], ["Ga", 0.5023, 0.5012, 0.5884], ["Ga", 0.6637, 0.8359, 0.5864], ["Ga", 0.4978, 0.9993, 0.5828], ["Ga", 0.6632, 0.3307, 0.5846], ["Ga", 0.837, 0.6686, 0.5869], ["Ga", 0.8264, 0.1619, 0.5878], ["N", 0.1667, 0.6621, 0.5743], ["N", 0.3308, 0.997, 0.572], ["N", 0.1622, 0.1632, 0.5726], ["N", 0.3343, 0.4951, 0.5732], ["N", 0.4985, 0.8312, 0.5716], ["N", 0.4964, 0.3334, 0.5731], ["N", 0.6701, 0.6706, 0.5745], ["N", 0.8322, 0.9996, 0.5735], ["N", 0.667, 0.1676, 0.5716], ["N", 0.8323, 0.4995, 0.5734], ["N", 0.0048, 0.8362, 0.5743], ["N", 0.001, 0.3315, 0.5775], ["Ga", 0.167, 0.666, 0.5333], ["Ga", 0.3323, 0.999, 0.5318], ["Ga", 0.1652, 0.1663, 0.5324], ["Ga", 0.3336, 0.499, 0.5329], ["Ga", 0.4997, 0.8322, 0.5318], ["Ga", 0.4994, 0.3341, 0.5325], ["Ga", 0.6671, 0.6673, 0.5332], ["Ga", 0.8332, 0.9999, 0.5329], ["Ga", 0.6673, 0.1671, 0.5317], ["Ga", 0.8337, 0.5004, 0.5327], ["Ga", 0.0013, 0.8345, 0.5332], ["Ga", 0.0005, 0.3333, 0.5342], ["N", 0.0, 0.5, 0.5192], ["N", 0.1667, 0.8333, 0.5192], ["N", 0.0, 0.0, 0.5192], ["N", 0.1667, 0.3333, 0.5192], ["N", 0.3333, 0.6667, 0.5192], ["N", 0.3333, 0.1667, 0.5192], ["N", 0.5, 0.5, 0.5192], ["N", 0.6667, 0.8333, 0.5192], ["N", 0.5, 0.0, 0.5192], ["N", 0.6667, 0.3333, 0.5192], ["N", 0.8333, 0.6667, 0.5192], ["N", 0.8333, 0.1667, 0.5192], ["Ga", 0.0, 0.5, 0.4783], ["Ga", 0.1667, 0.8333, 0.4783], ["Ga", 0.0, 0.0, 0.4783], ["Ga", 0.1667, 0.3333, 0.4783], ["Ga", 0.3333, 0.6667, 0.4783], ["Ga", 0.3333, 0.1667, 0.4783], ["Ga", 0.5, 0.5, 0.4783], ["Ga", 0.6667, 0.8333, 0.4783], ["Ga", 0.5, 0.0, 0.4783], ["Ga", 0.6667, 0.3333, 0.4783], ["Ga", 0.8333, 0.6667, 0.4783], ["Ga", 0.8333, 0.1667, 0.4783], ["N", 0.1667, 0.6667, 0.4649], ["N", 0.3333, 1.0, 0.4649], ["N", 0.1667, 0.1667, 0.4649], ["N", 0.3333, 0.5, 0.4649], ["N", 0.5, 0.8333, 0.4649], ["N", 0.5, 0.3333, 0.4649], ["N", 0.6667, 0.6667, 0.4649], ["N", 0.8333, 1.0, 0.4649], ["N", 0.6667, 0.1667, 0.4649], ["N", 0.8333, 0.5, 0.4649], ["N", 0.0, 0.8333, 0.4649], ["N", 1.0, 0.3333, 0.4649], ["Ga", 0.1667, 0.6667, 0.4239], ["Ga", 0.3333, 1.0, 0.4239], ["Ga", 0.1667, 0.1667, 0.4239], ["Ga", 0.3333, 0.5, 0.4239], ["Ga", 0.5, 0.8333, 0.4239], ["Ga", 0.5, 0.3333, 0.4239], ["Ga", 0.6667, 0.6667, 0.4239], ["Ga", 0.8333, 1.0, 0.4239], ["Ga", 0.6667, 0.1667, 0.4239], ["Ga", 0.8333, 0.5, 0.4239], ["Ga", 0.0, 0.8333, 0.4239], ["Ga", 1.0, 0.3333, 0.4239], ["N", 0.0, 0.5, 0.4105], ["N", 0.1667, 0.8333, 0.4105], ["N", 0.0, 0.0, 0.4105], ["N", 0.1667, 0.3333, 0.4105], ["N", 0.3333, 0.6667, 0.4105], ["N", 0.3333, 0.1667, 0.4105], ["N", 0.5, 0.5, 0.4105], ["N", 0.6667, 0.8333, 0.4105], ["N", 0.5, 0.0, 0.4105], ["N", 0.6667, 0.3333, 0.4105], ["N", 0.8333, 0.6667, 0.4105], ["N", 0.8333, 0.1667, 0.4105], ["Ga", 0.0, 0.5, 0.3696], ["Ga", 0.1667, 0.8333, 0.3696], ["Ga", 0.0, 0.0, 0.3696], ["Ga", 0.1667, 0.3333, 0.3696], ["Ga", 0.3333, 0.6667, 0.3696], ["Ga", 0.3333, 0.1667, 0.3696], ["Ga", 0.5, 0.5, 0.3696], ["Ga", 0.6667, 0.8333, 0.3696], ["Ga", 0.5, 0.0, 0.3696], ["Ga", 0.6667, 0.3333, 0.3696], ["Ga", 0.8333, 0.6667, 0.3696], ["Ga", 0.8333, 0.1667, 0.3696], ["N", 0.1667, 0.6667, 0.3562], ["N", 0.3333, 1.0, 0.3562], ["N", 0.1667, 0.1667, 0.3562], ["N", 0.3333, 0.5, 0.3562], ["N", 0.5, 0.8333, 0.3562], ["N", 0.5, 0.3333, 0.3562], ["N", 0.6667, 0.6667, 0.3562], ["N", 0.8333, 1.0, 0.3562], ["N", 0.6667, 0.1667, 0.3562], ["N", 0.8333, 0.5, 0.3562], ["N", 0.0, 0.8333, 0.3562], ["N", 1.0, 0.3333, 0.3562], ["H", 0.3333, 1.0, 0.3349], ["H", 0.1667, 0.1667, 0.3349], ["H", 0.3333, 0.5, 0.3349], ["H", 0.5, 0.8333, 0.3349], ["H", 0.6667, 0.6667, 0.3349], ["H", 0.6667, 0.1667, 0.3349], ["H", 0.8333, 0.5, 0.3349], ["H", 0.0, 0.8333, 0.3349], ["H", 1.0, 0.3333, 0.3349], ["Ga", 0.9986, 0.5016, 0.0001], ["Ga", 0.1697, 0.8337, 0.9998], ["Ga", 0.0017, 0.0013, 0.0019], ["Ga", 0.1664, 0.3382, 0.0012], ["Ga", 0.3337, 0.6697, 0.0037], ["Ga", 0.3402, 0.169, 0.9974], ["Ga", 0.4929, 0.4992, 0.9996], ["Ga", 0.6682, 0.8348, 0.002], ["Ga", 0.4993, 0.9993, 0.9999], ["Ga", 0.6702, 0.3384, 0.9995], ["Ga", 0.8329, 0.6661, 0.0009], ["Ga", 0.8335, 0.162, 0.999], ["N", 0.1631, 0.6656, 0.0144], ["N", 0.3343, 0.0028, 0.0134], ["N", 0.1722, 0.1709, 0.0118], ["N", 0.3326, 0.5025, 0.0151], ["N", 0.5044, 0.8372, 0.0149], ["N", 0.5025, 0.3369, 0.0124], ["N", 0.6635, 0.6639, 0.0127], ["N", 0.8354, 0.0011, 0.0154], ["N", 0.6678, 0.1679, 0.0114], ["N", 0.8336, 0.501, 0.0149], ["N", 0.0025, 0.8335, 0.0129], ["N", 0.9957, 0.3321, 0.0127], ["Ga", 0.1652, 0.6664, 0.0547], ["Ga", 0.3335, 0.0008, 0.054], ["Ga", 0.1685, 0.1676, 0.0537], ["Ga", 0.3337, 0.5004, 0.0552], ["Ga", 0.5012, 0.8346, 0.055], ["Ga", 0.5004, 0.3337, 0.0536], ["Ga", 0.6658, 0.6657, 0.0541], ["Ga", 0.8335, 0.0006, 0.0552], ["Ga", 0.667, 0.1669, 0.0534], ["Ga", 0.8333, 0.4998, 0.0547], ["Ga", 0.0007, 0.833, 0.0542], ["Ga", 0.9988, 0.3331, 0.054], ["N", 0.0, 0.5, 0.0677], ["N", 0.1667, 0.8333, 0.0677], ["N", 0.0, 0.0, 0.0677], ["N", 0.1667, 0.3333, 0.0677], ["N", 0.3333, 0.6667, 0.0677], ["N", 0.3333, 0.1667, 0.0677], ["N", 0.5, 0.5, 0.0677], ["N", 0.6667, 0.8333, 0.0677], ["N", 0.5, 0.0, 0.0677], ["N", 0.6667, 0.3333, 0.0677], ["N", 0.8333, 0.6667, 0.0677], ["N", 0.8333, 0.1667, 0.0677], ["Ga", 0.0, 0.5, 0.1087], ["Ga", 0.1667, 0.8333, 0.1087], ["Ga", 0.0, 0.0, 0.1087], ["Ga", 0.1667, 0.3333, 0.1087], ["Ga", 0.3333, 0.6667, 0.1087], ["Ga", 0.3333, 0.1667, 0.1087], ["Ga", 0.5, 0.5, 0.1087], ["Ga", 0.6667, 0.8333, 0.1087], ["Ga", 0.5, 0.0, 0.1087], ["Ga", 0.6667, 0.3333, 0.1087], ["Ga", 0.8333, 0.6667, 0.1087], ["Ga", 0.8333, 0.1667, 0.1087], ["N", 0.1667, 0.6667, 0.122], ["N", 0.3333, 1.0, 0.122], ["N", 0.1667, 0.1667, 0.122], ["N", 0.3333, 0.5, 0.122], ["N", 0.5, 0.8333, 0.122], ["N", 0.5, 0.3333, 0.122], ["N", 0.6667, 0.6667, 0.122], ["N", 0.8333, 1.0, 0.122], ["N", 0.6667, 0.1667, 0.122], ["N", 0.8333, 0.5, 0.122], ["N", 0.0, 0.8333, 0.122], ["N", 1.0, 0.3333, 0.122], ["Ga", 0.1667, 0.6667, 0.163], ["Ga", 0.3333, 1.0, 0.163], ["Ga", 0.1667, 0.1667, 0.163], ["Ga", 0.3333, 0.5, 0.163], ["Ga", 0.5, 0.8333, 0.163], ["Ga", 0.5, 0.3333, 0.163], ["Ga", 0.6667, 0.6667, 0.163], ["Ga", 0.8333, 1.0, 0.163], ["Ga", 0.6667, 0.1667, 0.163], ["Ga", 0.8333, 0.5, 0.163], ["Ga", 0.0, 0.8333, 0.163], ["Ga", 1.0, 0.3333, 0.163], ["N", 0.0, 0.5, 0.1764], ["N", 0.1667, 0.8333, 0.1764], ["N", 0.0, 0.0, 0.1764], ["N", 0.1667, 0.3333, 0.1764], ["N", 0.3333, 0.6667, 0.1764], ["N", 0.3333, 0.1667, 0.1764], ["N", 0.5, 0.5, 0.1764], ["N", 0.6667, 0.8333, 0.1764], ["N", 0.5, 0.0, 0.1764], ["N", 0.6667, 0.3333, 0.1764], ["N", 0.8333, 0.6667, 0.1764], ["N", 0.8333, 0.1667, 0.1764], ["Ga", 0.0, 0.5, 0.2173], ["Ga", 0.1667, 0.8333, 0.2173], ["Ga", 0.0, 0.0, 0.2173], ["Ga", 0.1667, 0.3333, 0.2173], ["Ga", 0.3333, 0.6667, 0.2173], ["Ga", 0.3333, 0.1667, 0.2173], ["Ga", 0.5, 0.5, 0.2173], ["Ga", 0.6667, 0.8333, 0.2173], ["Ga", 0.5, 0.0, 0.2173], ["Ga", 0.6667, 0.3333, 0.2173], ["Ga", 0.8333, 0.6667, 0.2173], ["Ga", 0.8333, 0.1667, 0.2173], ["N", 0.1667, 0.6667, 0.2307], ["N", 0.3333, 1.0, 0.2307], ["N", 0.1667, 0.1667, 0.2307], ["N", 0.3333, 0.5, 0.2307], ["N", 0.5, 0.8333, 0.2307], ["N", 0.5, 0.3333, 0.2307], ["N", 0.6667, 0.6667, 0.2307], ["N", 0.8333, 1.0, 0.2307], ["N", 0.6667, 0.1667, 0.2307], ["N", 0.8333, 0.5, 0.2307], ["N", 0.0, 0.8333, 0.2307], ["N", 1.0, 0.3333, 0.2307], ["H", 0.3333, 1.0, 0.252], ["H", 0.1667, 0.1667, 0.252], ["H", 0.3333, 0.5, 0.252], ["H", 0.5, 0.8333, 0.252], ["H", 0.6667, 0.6667, 0.252], ["H", 0.6667, 0.1667, 0.252], ["H", 0.8333, 0.5, 0.252], ["H", 0.0, 0.8333, 0.252], ["H", 1.0, 0.3333, 0.252], ["O", 0.1814, 0.1474, 0.856], ["P", 0.2152, 0.7841, 0.6554], ["Ti", 0.6095, 0.3632, 0.6543], ["P", 0.3, 0.441, 0.9448], ["O", 0.2233, 0.5882, 0.7663], ["O", 0.4176, 0.1672, 0.8428], ["O", 0.2702, 0.313, 0.9265], ["O", 0.3718, 0.1348, 0.7083], ["O", 0.4147, 0.38, 0.715], ["O", 0.3816, 0.1846, 0.9598], ["Ti", 0.5092, 0.641, 0.6458], ["Ti", 0.2503, 0.6628, 0.801], ["O", 0.5451, 0.2919, 0.7461], ["O", 0.4721, 0.9662, 0.9618], ["O", 0.0468, 0.7091, 0.6636], ["O", 0.9725, 0.9899, 0.9638], ["O", 0.0267, 0.8927, 0.7862], ["O", 0.234, 0.3165, 0.6251], ["O", 0.6732, 0.7291, 0.6681], ["P", 0.7176, 0.1677, 0.8253], ["O", 0.1417, 0.7588, 0.7993], ["O", 0.0871, 0.5706, 0.7221], ["O", 0.0032, 0.8199, 0.8367], ["O", 0.8421, 0.5243, 0.919], ["O", 0.842, 0.961, 0.9211], ["P", 0.5735, 0.9377, 0.861], ["O", 0.9222, 0.9247, 0.6745], ["O", 0.425, 0.8098, 0.8044], ["O", 0.2613, 0.4803, 0.7231], ["O", 0.6284, 0.8624, 0.8419], ["O", 0.4979, 0.9838, 0.6207], ["P", 0.3355, 0.2091, 0.8627], ["O", 0.2675, 0.6896, 0.6625], ["O", 0.6755, 0.9954, 0.8857], ["O", 0.6921, 0.0747, 0.7991], ["O", 0.4242, 0.3697, 0.859], ["O", 0.695, 0.4222, 0.866], ["O", 0.8227, 0.7278, 0.7087], ["P", 0.4514, 0.2193, 0.7749], ["O", 0.7964, 0.5113, 0.6622], ["O", 0.3148, 0.553, 0.9251], ["O", 0.5544, 0.5282, 0.6263], ["O", 0.722, 0.8938, 0.7066], ["O", 0.3412, 0.8112, 0.9211], ["O", 0.3165, 0.2062, 0.7563], ["O", 0.3964, 0.5265, 0.6775], ["P", 0.4073, 0.2486, 0.7284], ["P", 0.2108, 0.5005, 0.8436], ["O", 0.8854, 0.6892, 0.6244], ["O", 0.3405, 0.7053, 0.9665], ["P", 0.9866, 0.0609, 0.6561], ["O", 0.6325, 0.5553, 0.8281], ["O", 0.0055, 0.0841, 0.8094], ["O", 0.3479, 0.1631, 0.8932], ["O", 0.4923, 0.3358, 0.796], ["O", 0.3542, 0.7383, 0.726], ["O", 0.974, 0.0105, 0.6255], ["P", 0.9242, 0.6038, 0.6441], ["O", 0.6942, 0.2892, 0.8202], ["Ti", 0.6091, 0.8816, 0.7983], ["O", 0.3906, 0.6429, 0.6214], ["Ti", 0.7564, 0.8771, 0.8879], ["Ti", 0.0121, 0.149, 0.8444], ["O", 0.8314, 0.6396, 0.9627], ["Ti", 0.7115, 0.5297, 0.8934], ["O", 0.2973, 0.9261, 0.6713], ["O", 0.5364, 0.9946, 0.7173], ["O", 0.131, 0.5758, 0.8349], ["O", 0.5232, 0.6403, 0.7223], ["O", 0.8363, 0.1169, 0.9608], ["O", 0.9432, 0.1609, 0.6634], ["Ti", 0.4785, 0.0442, 0.6872], ["P", 0.8378, 0.9821, 0.9526], ["O", 0.9726, 0.5172, 0.627], ["Ti", 0.7888, 0.7106, 0.8323], ["P", 0.2741, 0.2213, 0.6415], ["Ti", 0.3912, 0.698, 0.8976], ["O", 0.5655, 0.7376, 0.899], ["O", 0.6025, 0.8482, 0.7624], ["P", 0.9289, 0.961, 0.7879], ["O", 0.6335, 0.3113, 0.6221], ["O", 0.4239, 0.846, 0.8698], ["P", 0.0196, 0.7755, 0.8072], ["O", 0.7679, 0.7094, 0.875], ["O", 0.3055, 0.5333, 0.8177], ["O", 0.5879, 0.0685, 0.8454], ["O", 0.7045, 0.8536, 0.9639], ["O", 0.9003, 0.0028, 0.7612], ["O", 0.8527, 0.1947, 0.8386], ["O", 0.6404, 0.859, 0.6256], ["Ti", 0.4074, 0.2656, 0.9261], ["O", 0.4082, 0.3015, 0.658], ["O", 0.2903, 0.1218, 0.6214], ["Ti", 0.5572, 0.8413, 0.7259], ["P", 0.8385, 0.5122, 0.951], ["O", 0.1177, 0.3454, 0.8494], ["P", 0.3394, 0.83, 0.9524], ["Ti", 0.5667, 0.3601, 0.8338], ["O", 0.8994, 0.9959, 0.8646], ["P", 0.4026, 0.5172, 0.7088], ["O", 0.5931, 0.9801, 0.6657], ["O", 0.8718, 0.6465, 0.8038], ["O", 0.4353, 0.4816, 0.9618], ["O", 0.2083, 0.819, 0.6244], ["O", 0.791, 0.8484, 0.8048], ["O", 0.2075, 0.8351, 0.9618], ["P", 0.7833, 0.8104, 0.6913], ["O", 0.7587, 0.1188, 0.6242], ["O", 0.5613, 0.4286, 0.9155], ["O", 0.2958, 0.5646, 0.8703], ["O", 0.4372, 0.0862, 0.7829], ["P", 0.6259, 0.99, 0.6348], ["O", 0.1544, 0.1279, 0.6626], ["O", 0.174, 0.3923, 0.9644], ["P", 0.2211, 0.6009, 0.7332], ["O", 0.5936, 0.2257, 0.6763], ["O", 0.9706, 0.5129, 0.9618], ["O", 0.7078, 0.3753, 0.9611]]}, "definitions": "The barrier for holes is the channel's valence edge less the insulator's, and that for electrons is the insulator's conduction edge less the channel's. By our own rule, the glass's valence edge passes over one filled level for every 20 anions, which in oxides usually puts it 0.2 to 0.7 eV under the highest, and with nitrogen can put it further. Its conduction edge passes over up to as many empty levels that are spread over fewer than ten atoms.", "run_times": ["r²SCAN and HSE06 on the channel's crystal (4 atoms): 11 s on 16 vCPUs (Intel Xeon).", "melt, quench and vibrations of the glass with PET-MAD, 6 runs (109 atoms): 1,399 to 1,584 s each on 4 vCPUs (AMD EPYC, Intel Xeon).", "r²SCAN relaxation of the glass in the DFT code, 6 runs (109 atoms): 301 to 1,093 s each on 16 vCPUs (AMD EPYC, Intel Xeon).", "levels of the glass in the DFT code, once with HSE06 and twice with dielectric-dependent PBE0, 6 runs (109 atoms): 375 to 1,435 s each on 16 vCPUs (AMD EPYC, Intel Xeon).", "melt and quench of the insulator on the channel with PET-MAD, 10 runs (286 atoms): 1,087 to 2,784 s each on 16 vCPUs (AMD EPYC, Intel Xeon).", "r²SCAN relaxation of the stack in the DFT code, 10 runs (376 atoms): 444 to 765 s each on 16 vCPUs (AMD EPYC, Intel Xeon)."]}